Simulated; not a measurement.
{"formula": "TlCeCr2O8", "space_group": "C2/m", "property": "electric field gradients and quadrupole couplings", "method": {"name": "r²SCAN+U (U = 1 eV on Ce and 1 eV on Cr)", "program": "dft", "known_error": "In our tests on 74 crystals, none a known magnet or with a U, 83 quadrupole couplings lay typically 10% from the measured ones, but small ones can be far off, and in four salts with nearly degenerate d orbitals Fe's Mössbauer splittings were mostly 1.6 to 3 times too large."}, "notes": ["The gradients are for atoms at rest. Vzz is the tensor's principal value of largest size. A coupling is the size of eQVzz/h, for the isotope's tabulated quadrupole moment Q (Stone, IAEA, INDC(NDS)-0833, 2021). A site's number counts its element's sites in the structure's order.", "Spin–orbit coupling is left out, which can move the gradients at and beside Tl and Ce. In our tests it moved some heavy elements' by next to nothing, and Bi's in Bi₂Se₃ by over half.", "We haven't compared a gradient at Tl with measurement, so the known error doesn't cover it.", "The gradients are those of the magnetic state, whose order, uneven filling of the orbitals or slight distortion can give a site a gradient or an asymmetry that the structure's symmetry forbids. Where it makes a site's atoms differ, the largest is given. An NQR line leaves out the hyperfine field of that order, which would split it.", "The remaining notes are on the crystal's structure and ground state.", "In our tests on UO₂, CeO₂ and CeF₃, the gap in r²SCAN+U was about 1 to 3 eV too narrow (against the measured gaps in Chen and Kaltsoyannis, J. Phys. Chem. C 126, 11426, 2022; Lukens et al., Chemical Science, 2023; and Itoh et al., Journal of Luminescence, 2009).", "r²SCAN+U can choose the wrong magnetic order, or give one to a crystal that really has none."], "caution": "Some of these results are doubtful; see the notes after them.", "structure": {"cell": {"a": 8.95, "b": 5.873, "c": 8.352, "beta": 93.43}, "sites": [["Tl", "2a", 0, 0, 0], ["Ce", "2c", 0, 0, 0.5], ["Cr", "4i", 0.3853, 0, 0.7267], ["O", "4i", 0.2609, 0, 0.5732], ["O", "4i", 0.3076, 0, 0.894], ["O", "8j", 0.0104, 0.2673, 0.2856]], "relaxed_in": "r²SCAN+U (U = 1 eV on Ce and 1 eV on Cr)", "starting_structure": "a calculated one from the Alexandria database"}, "values": {"sites": {"Tl": {"Vzz_1e21_V_per_m2": -10.4, "asymmetry": 0.17}, "Ce": {"Vzz_1e21_V_per_m2": null}, "Cr": {"Vzz_1e21_V_per_m2": -1.68, "asymmetry": 0.86, "isotope": "53Cr", "quadrupole_coupling_size_MHz": 6.09, "highest_NQR_line_MHz": 3.4}, "O1": {"Vzz_1e21_V_per_m2": 3.49, "asymmetry": 0.64, "Vzz_axis": "towards a neighbouring Cr", "isotope": "17O", "quadrupole_coupling_size_MHz": 2.16, "highest_NQR_line_MHz": 0.605}, "O2": {"Vzz_1e21_V_per_m2": 2.06, "asymmetry": 0.15, "Vzz_axis": "towards a neighbouring Cr", "isotope": "17O", "quadrupole_coupling_size_MHz": 1.27, "highest_NQR_line_MHz": 0.381}, "O3": {"Vzz_1e21_V_per_m2": 3.75, "asymmetry": 0.35, "Vzz_axis": "towards a neighbouring Cr", "isotope": "17O", "quadrupole_coupling_size_MHz": 2.32, "highest_NQR_line_MHz": 0.681}}}, "ground_state": {"method": "r²SCAN+U", "program": "dft", "energy_above_hull_meV_per_atom": 67, "magnetic_order": "ferromagnetic", "kind_of_order_is_decided_in_this_method": false}, "notes_on_the_results": {"notes": ["In 10²¹ V/m², Vzz comes out as −11.8 (asymmetry 0.08) at Ce. That isn't given as a value, since the f shell may be partly filled, and this calculation can't be relied on for which of its orbitals are filled.", "By Löwdin's projections, O1's p orbital along the axis of Vzz holds 1.51 electrons, and the two across it 1.63 each on average; O2's p orbital along the axis of Vzz holds 1.48 electrons, and the two across it 1.57 each on average; O3's p orbital along the axis of Vzz holds 1.51 electrons, and the two across it 1.63 each on average. These counts move charge from anions to cations, so they compare only between sites with like neighbours, and to about 0.03 electron. In our tests an imbalance of under 0.2 electron followed the gradient poorly.", "Where the asymmetry is near 1, Vzz's sign and axis say little.", "The remaining notes are on the crystal's structure and ground state.", "The crystal's relaxation moved far from the starting structure.", "The magnetic order is undecided, since the lowest states are too close to rank with confidence.", "The magnetic order is in doubt, since the runs that ranked the orders may have filled the orbitals differently.", "The electrons with a U may settle in several states, and this is the lowest that a search found in this cell."]}, "run_times": {"this_property": ["r²SCAN+U single point with electric field gradients (12 atoms, 256 k-points, spin-polarised): 50 s on 16 vCPUs (Intel Xeon).", "r²SCAN+U single point (12 atoms, 256 k-points, spin-polarised): 91 s on 16 vCPUs (Intel Xeon).", "Together these used 38 vCPU-minutes."]}}